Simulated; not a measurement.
{"formula": "CsYTe3O8", "space_group": "R-3", "property": "relaxed structure and ground state", "method": {"name": "SCAN", "program": "VASP 6.6.1", "in_general": "The crystal is relaxed with density functional theory in VASP, a plane-wave PAW code, using SCAN, a meta-GGA functional, with spin. DFT starts from a learned potential's guess (PET-MAD or PET-OMat) where that lies near the starting structure, and from the starting structure too where the guess goes far. A few collinear magnetic orders are tried wherever a moment survives, and the relaxation keeps the starting symmetry unless such an order lowers it. All this is at 0 K, for perfectly ordered crystals, without zero-point energy, spin–orbit coupling, a Hubbard U or long-range dispersion forces. VASP gives the energies, forces and stresses, and our own optimiser moves the atoms and the cell, with the stress corrected for the finite cutoff."}, "structure": {"cell": {"a": 7.326, "c": 29.064}, "sites": [["Cs", "6c", 0, 0, 0.1423], ["Y", "3a", 0, 0, 0], ["Y", "3b", 0, 0, 0.5], ["Te", "18f", 0.0014, 0.4985, 0.9404], ["O", "6c", 0, 0, 0.2608], ["O", "6c", 0, 0, 0.3825], ["O", "18f", 0.0063, 0.2486, 0.9513], ["O", "18f", 0.0413, 0.5233, 0.1226]], "relaxed_in": "SCAN", "starting_structure": "a measured one from the Crystallography Open Database", "before_relaxation": {"space_group": "R-3", "cell": {"a": 7.377, "c": 28.933}, "sites": [["Cs", "6c", 0, 0, 0.1426], ["Y", "3a", 0, 0, 0], ["Y", "3b", 0, 0, 0.5], ["Te", "18f", 0.0017, 0.4951, 0.94], ["O", "6c", 0, 0, 0.2593], ["O", "6c", 0, 0, 0.3819], ["O", "18f", 0.0063, 0.2477, 0.9513], ["O", "18f", 0.0424, 0.5274, 0.1228]]}}, "values": {"volume_Å3_per_atom": 17.32, "density_g_per_cm3": 5.4, "formation_energy_eV_per_atom": -1.852, "band_gap_eV": 3.75, "least_direct_gap_eV": 3.8, "magnetic_order": "none"}, "measured": ["Measured at 298 K: a = 7.377 Å and c = 28.933 Å (Kim et al., Inorganic Chemistry, 2014; COD 4341956). The relaxed volume is 0.9% smaller. In the measured cell, the relaxed fractional coordinates put every atom within 0.05 Å of its measured place."], "notes_on_the_results": {"notes": ["Relaxed CsYTe₃O₈: space group R-3, 26 atoms in the primitive cell, 17.32 Å³ per atom, 5.40 g/cm³", "Neighbours: Cs has 13 O at 3.10 to 3.74 Å. Y1 has 6 O at 2.29 Å [YO₆ octahedron, angles 86 to 94°]. Y2 has 6 O at 2.25 Å [YO₆ octahedron]. Te has 4 O (2 at 1.85 to 1.88 and 2 at 2.14 to 2.15 Å, the nearest two 100° apart). O1 has 3 Te at 2.14 Å and 1 Cs at 3.44 Å. O2 has 3 Te at 2.15 Å. O3 has 1 Te at 1.88 Å, 1 Y at 2.29 Å and 1 Cs at 3.26 Å. O4 has 1 Te at 1.85 Å, 1 Y at 2.25 Å and 3 Cs (1 at 3.10, 1 at 3.70 and 1 at 3.74 Å).", "Formation energy: −1.852 eV per atom, from bcc Cs (space group Im-3m), hcp Y (space group P6_3/mmc, ferromagnetic in SCAN, unlike the real metal), trigonal Te (space group P3_121) and O₂ molecules.", "Magnetism: no moments survive from a start with parallel spins.", "Band gap (SCAN): 3.75 eV, indirect, from a point near k = (0, 0.38, 0.58) to a point near k = (0.64, −0.29, 0.49). The least direct gap is 3.80 eV, at a point near k = (0.48, −0.19, 0.17). Here k is in the reciprocal axes of the conventional cell."]}, "run_times": {"this_calculation": ["VASP, SCAN single point (26 atoms, 16 k-points, spin-polarised, light settings): 8.8 min on 4 vCPUs (AMD EPYC).", "VASP, SCAN single point (26 atoms, 49 k-points): 7.2 min on 16 vCPUs (Intel Xeon).", "The learned potential PET-OMat, finite-difference Hessian to precondition DFT's relaxation (26 atoms): 10 s on 4 vCPUs (Intel Xeon).", "VASP, SCAN relaxation (26 atoms, 16 k-points, 5 steps): 16 min on 16 vCPUs (Intel Xeon).", "VASP, SCAN single point with band energies (26 atoms, 25 k-points, bands at 112 k-points): 44 min on 16 vCPUs (Intel Xeon).", "Together these used 18 vCPU-hours."]}}